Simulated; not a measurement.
{"formula": "Na3Ce2CrS6", "space_group": "C2/m", "property": "orbital make-up of the electronic states", "method": {"name": "r²SCAN, with Löwdin's projections of the states", "program": "our DFT code", "known_error": "In our tests on 61 crystals, our DFT code and VASP agreed within 0.05 eV on a centre and 1 point on a share nine times in ten, but another choice of orbitals often changes a share by 10 to 60% of itself, and typically moves a centre by 0.1 eV, or by 0.3 for an early metal's d and 0.7 for a metal's p."}, "notes": ["Our DFT code projects the states on free atoms' orbitals, made orthogonal by Löwdin's method, and our own script averages over energy, so counts and shares are approximate.", "A shell's centre is the mean energy of the middle 80% of its filled states, over all its element's atoms, and its marks are the means around their 10% and 90% points. Its count includes its share of the bonds, so a formally empty shell has one too.", "Energies are from the Fermi level, and states are counted down to −12 eV, or −17 for Ce 5d, Cr 3d and S 3p. A shell may have gaps between its marks, so its centre is a mean and needn't be a level. Weight in a distant band can pull a mark far out, and the centre too.", "Densities of states are of both spins, and are converged to about 5%, except beside narrow peaks and in dips. Those at the Fermi level are averaged over about 0.1 eV, so beside a steep edge they take in its tail.", "The rest of the states lies in shells that aren't named, such as most elements' outer s, or in no orbital, as between the atoms. Most metals' empty p shells aren't projected on, so their neighbours' counts and shares take in part of that weight.", "The d shell of Ce is wide enough to take in part of the neighbours' states, so its weight in the filled states and at the Fermi level can be too high.", "These states are calculated without spin–orbit coupling, which would split Ce 4f.", "The remaining notes are on the crystal's structure and ground state.", "r²SCAN leaves the 4f electron of trivalent Ce at the Fermi level, which can make an insulator a metal. A partly filled 4f shell has several states in r²SCAN, and a calculation can end in one that is up to 0.1 eV per atom above the lowest.", "Without a U, r²SCAN can turn an insulating sulfide or selenide with moments into a metal, as r²SCAN did GaV₄S₈ in our tests, though most such metals had no gap in HSE06 either.", "r²SCAN can give a metal moments that are too large, or that the real one lacks, and can choose the wrong order."], "caution": "The crystal's structure or ground state is in some doubt; see the notes after the results.", "values": {"filled_shells": {"Ce 5d": {"electrons_per_atom": 1.7, "centre_eV": null, "lower_mark_eV": null, "upper_mark_eV": -2.8}, "Ce 4f": {"electrons_per_atom": 1.2, "centre_eV": -0.43, "lower_mark_eV": -2.7, "upper_mark_eV": -0.1}, "Cr 3d": {"electrons_per_atom": 4.6, "centre_eV": -3.42, "lower_mark_eV": -5.1, "upper_mark_eV": -2.2}, "S 3p": {"electrons_per_atom": 4.8, "centre_eV": -3.45, "lower_mark_eV": -4.8, "upper_mark_eV": -2.3}}, "states_at_the_fermi_level_per_eV_per_atom": 0.35, "mean_states_per_eV_per_atom_in_ranges_from_the_fermi_level": {"−1.5 to 0 eV": 0.11, "−0.3 to 0 eV": 0.56, "0 to 0.3 eV": 0.47, "0 to 1.5 eV": 0.72}, "shares_at_the_fermi_level_percent": {"Ce 4f": 74, "Cr 3d": 14, "S 3p": 7, "Ce 5d": 2, "the rest": 3}, "states_at_the_fermi_level_per_eV_per_atom_of_its_element": {"Ce 5d": 0.04, "Ce 4f": 1.56, "Cr 3d": 0.58, "S 3p": 0.053}}, "structure": {"cell": {"a": 6.885, "b": 11.936, "c": 7.013, "beta": 109.19}, "sites": [["Na", "2a", 0, 0, 0], ["Na", "4g", 0, 0.3366, 0], ["Ce", "4h", 0, 0.167, 0.5], ["Cr", "2d", 0, 0.5, 0.5], ["S", "4i", 0.2754, 0, 0.7184], ["S", "8j", 0.2245, 0.3505, 0.725]], "relaxed_in": "r²SCAN", "starting_structure": "a calculated one from the Alexandria database"}, "ground_state": {"method": "r²SCAN", "program": "our DFT code", "energy_above_hull_meV_per_atom": 73, "magnetic_order": "ferromagnetic", "kind_of_order_is_decided_in_this_method": false}, "notes_on_the_results": {"notes": ["Part of Ce 5d lies far down, among the s bands, which pull its lower mark down to −13.2 eV, and can pull its centre too, which comes out at −4.92 eV, so neither is given as a value.", "Within 1.5 eV of the Fermi level the density of states, per eV and atom and averaged over about 0.1 eV, is highest (1.65) at +1.15 eV. Unaveraged, it is under 0.002, as in a gap or a very light band, from about −1.98 to −0.23 eV.", "The remaining notes are on the crystal's structure and ground state.", "The magnetic order is undecided, since the lowest states are too close to rank with confidence."]}, "run_times": {"this_property": ["Our DFT code, r²SCAN single point with density of states (12 atoms, 6×6×6 k-mesh, 1,440-point k-mesh for the density of states, spin-polarised): 3.0 min on 16 vCPUs (Intel Xeon)."]}}